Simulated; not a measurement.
{"formula": "CeReB4", "space_group": "Pbam", "property": "surface energy and work function", "of": {"face": "(1 0 0)", "termination": "B (out of CeReB), with B at 0.46 Å, CeRe (out of CeReB) at 1.38 Å, B at 1.50 Å, B at 2.02 Å, B at 2.32 Å, B at 2.84 Å, CeReB at 2.97 Å, B at 3.46 Å, B at 3.87 Å, CeReB at 4.37 Å and B at 4.50 Å beneath it as cut"}, "method": {"name": "r²SCAN on a slab", "program": "dft", "known_error": "In our r²SCAN tests, work functions were 0.2 eV too low on average and up to 0.7 (37 faces of 16 crystals), and five elements' mean surface energies within 21% of measurement; compounds' are untested."}, "notes": ["The slab has no spin, so any moment that Ce would take up at the face is left out.", "The surface stress is rough: in our test on one face of a metal, it went from 0.8 to 1.9 N/m with the mesh and the thickness.", "The cut isn't flat, but goes round some atoms.", "The cut breaks 46.8 Ce–B (2.71 to 2.82 Å), 14.0 Ce–Re (3.02 to 3.15 Å), 9.4 B–B (1.82 to 1.85 Å) and 4.7 Ce–Ce (3.79 Å) bonds per nm², for the two new faces together.", "The slab is bare and stoichiometric. A learned potential (PET-OMat) chose its cut and starting positions, from which r²SCAN relaxed it. A reconstruction may have been missed, and no other thickness was tried.", "The values leave out spin–orbit coupling.", "The remaining notes are on the crystal's structure and ground state.", "r²SCAN leaves the 4f electron of trivalent Ce at the Fermi level, which can make an insulator a metal. A partly filled 4f shell has several states in r²SCAN, and a calculation can end in one that is up to 0.1 eV per atom above the lowest."], "values": {"surface_energy_J_per_m2": 2.56, "work_function_eV": 3.82, "tensile_surface_stress_averaged_over_directions_N_per_m": 2.0, "outer_atoms_move_out_from_slab_middle_A": {"B": -0.37}}, "structure": {"cell": {"a": 6, "b": 11.626, "c": 3.675}, "sites": [["Ce", "4g", 0.1261, 0.1504, 0], ["Re", "4g", 0.1353, 0.4089, 0], ["B", "4h", 0.025, 0.6901, 0.5], ["B", "4h", 0.1118, 0.5459, 0.5], ["B", "4h", 0.1389, 0.9687, 0.5], ["B", "4h", 0.2155, 0.8153, 0.5]], "relaxed_in": "r²SCAN", "starting_structure": "a measured one from the Crystallography Open Database", "slab": {"atoms": 48, "thickness_A": 12.0, "surface_cell": {"a": 3.67, "b": 11.63, "gamma": 90.0}}}, "ground_state": {"method": "r²SCAN", "program": "dft", "energy_above_hull_meV_per_atom": 0, "magnetic_order": "none"}, "run_times": {"this_property": ["The learned potential PET-OMat, first guess at the structure, which DFT may not use (24 atoms): 7 s on 4 vCPUs (Intel Xeon).", "The learned potential PET-OMat, screening and relaxations of candidate slabs, 4 runs: from 57 s (at most 112 atoms, 1 face) to 3.3 min (at most 112 atoms, 12 faces) on 16 vCPUs, summing to 7.2 min.", "r²SCAN relaxation in a fixed cell, 3 runs (cell with vacuum): from 44 s (24 atoms, 60 k-points, 6 steps) to 5.7 min (120 atoms, 12 k-points, 7 steps) on 16 vCPUs (Intel Xeon), summing to 9.4 min.", "r²SCAN single point, 6 runs: from 18 s (24 atoms, 825 k-points) to 4.8 min (120 atoms, 30 k-points, cell with vacuum) on 16 vCPUs (Intel Xeon), summing to 9.3 min.", "Together these used 6.9 vCPU-hours.", "These runs were for 3 cuts of its faces together."]}}